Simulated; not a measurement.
{"formula": "AgHg2NpO6", "space_group": "P-1", "property": "orbital make-up of the electronic states", "method": {"name": "r²SCAN+rVV10, with Löwdin's projections of the states", "program": "our DFT code", "known_error": "In our tests on 61 crystals, our DFT code and VASP agreed within 0.05 eV on a centre and 1 point on a share nine times in ten, but another choice of orbitals often changes a share by 10 to 60% of itself, and typically moves a centre by 0.1 eV, or by 0.3 for an early metal's d and 0.7 for a metal's p."}, "notes": ["Our DFT code projects the states on free atoms' orbitals, made orthogonal by Löwdin's method, and our own script averages over energy, so counts and shares are approximate.", "A shell's centre is the mean energy of the middle 80% of its filled states, over all its element's atoms, and its marks are the means around their 10% and 90% points. Its count includes its share of the bonds, so a formally empty shell has one too.", "What a shell has below the lowest energy that is counted, as in the 2s bands of N, O and F, is left out, so its count can be short.", "Energies are from the valence-band top, and states are counted down to −12 eV, or −17 for Hg 5d. A shell may have gaps between its marks, so its centre is a mean and needn't be a level. Weight in a distant band can pull a mark far out, and the centre too.", "In reality the 5f states of Np are much changed by spin–orbit coupling and by correlation, which are left out, so their figures are only a rough guide.", "The shares of the highest filled and the lowest empty state are means over any states that are degenerate with them. Those within 0.3 eV can differ, since a flatter band nearby can outweigh that state.", "The rest of the states lies in shells that aren't named, such as most elements' outer s, or in no orbital, as between the atoms. Most metals' empty p shells aren't projected on, so their neighbours' counts and shares take in part of that weight.", "The d shell of Np is wide enough to take in part of the neighbours' states, so its weight in the filled states can be too high.", "These states are calculated without spin–orbit coupling, which would split Hg 5d.", "The remaining notes are on the crystal's structure and ground state.", "Where empty 5f levels set the gap, that in r²SCAN+rVV10 can be far narrower than a hybrid functional's, and we haven't tested it against measurement."], "caution": "The crystal's structure or ground state is in some doubt; see the notes after the results.", "values": {"filled_shells": {"Ag 4d": {"electrons_per_atom": 9.7, "centre_eV": -2.4, "lower_mark_eV": -4.3, "upper_mark_eV": -0.8}, "Hg 5d": {"electrons_per_atom": 9.7, "centre_eV": -6.46, "lower_mark_eV": -7.3, "upper_mark_eV": -4.1}, "Np 6d": {"electrons_per_atom": 1.8, "centre_eV": -4.75, "lower_mark_eV": -6.9, "upper_mark_eV": -2.7}, "Np 5f": {"electrons_per_atom": 3.6, "centre_eV": -3.02, "lower_mark_eV": -4.8, "upper_mark_eV": -1.2}, "O 2p": {"electrons_per_atom": 4.7, "centre_eV": -3.36, "lower_mark_eV": -6.1, "upper_mark_eV": -1.4}}, "shares_within_0.3_eV_of_the_valence_band_top_percent": {"Ag 4d": 43, "O 2p": 38, "Np 5f": 6, "Hg 5d": 2, "Np 6d": 1, "the rest": 10}, "shares_within_0.3_eV_of_the_conduction_band_bottom_percent": {"Np 5f": 99, "O 2p": 1}, "shares_of_the_highest_filled_state_percent": {"O 2p": 38, "Ag 4d": 36, "Np 5f": 11, "Hg 5d": 3, "the rest": 11}, "shares_of_the_lowest_empty_state_percent": {"Np 5f": 99}}, "structure": {"cell": {"a": 5.224, "b": 6.087, "c": 6.279, "alpha": 100.22, "beta": 118.83, "gamma": 110.61}, "sites": [["Ag", "1a", 0, 0, 0], ["Hg", "2i", 0.483, 0.1632, 0.7379], ["Np", "1g", 0, 0.5, 0.5], ["O", "2i", 0.0943, 0.8893, 0.7102], ["O", "2i", 0.1235, 0.6344, 0.2697], ["O", "2i", 0.4428, 0.5987, 0.7541]], "relaxed_in": "r²SCAN+rVV10", "starting_structure": "a calculated one from the Alexandria database"}, "ground_state": {"method": "r²SCAN+rVV10", "program": "our DFT code", "energy_above_hull_meV_per_atom": 59, "magnetic_order": "none"}, "notes_on_the_results": {"notes": ["The remaining notes are on the crystal's structure and ground state.", "The crystal's strongest bonds, judged by their lengths, formed layers before its relaxation, and now form a three-dimensional network."]}, "run_times": {"this_property": ["Our DFT code, r²SCAN+rVV10 single point with density of states (10 atoms, 6×6×6 k-mesh, 1,584-point k-mesh for the density of states): 85 s on 16 vCPUs (Intel Xeon)."]}}